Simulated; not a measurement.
{"formula": "HgCdS2", "space_group": "P3m1", "property": "shifts of the vibrations at Γ with pressure", "method": {"name": "harmonic modes at Γ, from force constants by displacements in r²SCAN+rVV10, in cells with 2% less and more volume, with the shape and atoms relaxed", "program": "The DFT code, with our own scripts for the modes and their slopes", "known_error": "In our tests on 14 insulators without moments, half of 62 measured slopes, all under 10 cm⁻¹ per GPa, were met within 0.4, and nine in ten within 1.1."}, "notes": ["A Grüneisen parameter is −d ln ν/d ln V, and a slope is that times the frequency over the bulk modulus, both at zero pressure and 0 K.", "Under 50 cm⁻¹ neither a Grüneisen parameter nor a slope counts as a value, since a small error in the forces can change them much.", "In our tests, two codes' Grüneisen parameters differed by up to 0.15 for lines above 170 cm⁻¹, and mostly by up to 0.4 for those from 90 to 150, and none under 90 was compared. For a line near 90 cm⁻¹ that pressure softens fast, they were −5.9 and −4.4.", "Polar modes are taken at their transverse frequencies.", "The values leave out spin–orbit coupling.", "The remaining notes are on the crystal's structure and ground state.", "Without spin–orbit coupling, a narrow gap in r²SCAN+rVV10 of a compound of Sb, Te, Hg or Tl can be too wide as well as too narrow."], "structure": {"cell": {"a": 4.159, "c": 6.765}, "sites": [["Hg", "1a", 0, 0, 0], ["Cd", "1b", "1/3", "2/3", 0.497], ["S", "1a", 0, 0, 0.378], ["S", "1b", "1/3", "2/3", 0.8727]], "relaxed_in": "r²SCAN+rVV10", "starting_structure": "a calculated one, made by putting other elements into a structure from the Materials Project or the Crystallography Open Database and relaxing it with the learned potential PET-OMat"}, "values": {"highest_mode_slope_cm-1_per_GPa": 7.1, "highest_mode_gruneisen_parameter": 1.49, "least_gruneisen_parameter_of_modes_from_50_cm-1": 1.0, "modes": [{"frequency_cm-1": 28, "symmetry": "E", "allowed_in": "Raman and infrared", "gruneisen_parameter": null, "slope_cm-1_per_GPa": null, "kinetic_energy_and_motion": "Cd 49%, Hg 37%"}, {"frequency_cm-1": 108, "symmetry": "A1", "allowed_in": "Raman and infrared", "gruneisen_parameter": 1.0, "slope_cm-1_per_GPa": 1.7, "kinetic_energy_and_motion": "Cd 49%, Hg 43%"}, {"frequency_cm-1": 193, "symmetry": "E", "allowed_in": "Raman and infrared", "gruneisen_parameter": 2.19, "slope_cm-1_per_GPa": 6.8, "kinetic_energy_and_motion": "S 88%; stretches Hg–S"}, {"frequency_cm-1": 203, "symmetry": "A1", "allowed_in": "Raman and infrared", "gruneisen_parameter": 2.16, "slope_cm-1_per_GPa": 7.0, "kinetic_energy_and_motion": "S 78%, Cd 19%; stretches Cd–S and Hg–S"}, {"frequency_cm-1": 248, "symmetry": "E", "allowed_in": "Raman and infrared", "gruneisen_parameter": 1.81, "slope_cm-1_per_GPa": 7.2, "kinetic_energy_and_motion": "S 82%, Cd 18%; stretches Cd–S"}, {"frequency_cm-1": 296, "symmetry": "A1", "allowed_in": "Raman and infrared", "gruneisen_parameter": 1.49, "slope_cm-1_per_GPa": 7.1, "kinetic_energy_and_motion": "S 98%; stretches Cd–S and Hg–S"}], "bulk_modulus_GPa": 62, "percent_change_of_axes_for_1_percent_of_volume": {"a": 0.34, "c": 0.32}}, "ground_state": {"method": "r²SCAN+rVV10", "program": "dft", "energy_above_hull_meV_per_atom": 25, "magnetic_order": "none"}, "notes_on_the_results": {"notes": ["A separate calculation of its harmonic spectrum, by frozen waves, found no imaginary mode at its own wavevectors."]}, "run_times": {"this_property": ["r²SCAN+rVV10 relaxation in a fixed cell, 5 runs (4 atoms, 450 k-points): from 11 s (1 step) to 22 s (4 steps) on 4 vCPUs (AMD EPYC), summing to 78 s.", "r²SCAN+rVV10 finite-difference Γ-point phonons with their ground state, 4 runs (4 atoms): from 24 s (450 k-points) to 2.4 min (1,728 k-points) on 16 vCPUs (Intel Xeon), summing to 5.3 min.", "Together these used 91 vCPU-minutes."]}}